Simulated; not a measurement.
{"formula": "Ba3V2O8", "space_group": "R-3m", "property": "relaxed structure and ground state", "method": {"name": "PBE", "program": "dft", "in_general": "The crystal is relaxed with density functional theory in a plane-wave PAW code, using PBE, a GGA functional, with spin. DFT starts from a learned potential's guess (PET-MAD or PET-OMat) where that lies near the starting structure, and from the starting structure too where the guess goes far. A few collinear magnetic orders are tried wherever a moment survives, and the relaxation keeps the starting symmetry unless such an order lowers it. All this is at 0 K, for perfectly ordered crystals, without zero-point energy, spin–orbit coupling, a Hubbard U or long-range dispersion forces."}, "values": {"volume_Å3_per_atom": 16.3, "density_g_per_cm3": 5.03, "formation_energy_eV_per_atom": -2.895, "band_gap_eV": 3.7, "least_direct_gap_eV": 3.86, "magnetic_order": "none"}, "structure": {"cell": {"a": 5.855, "c": 21.412}, "sites": [["Ba", "3a", 0, 0, 0], ["Ba", "6c", 0, 0, 0.2054], ["V", "6c", 0, 0, 0.4071], ["O", "6c", 0, 0, 0.3273], ["O", "18h", 0.1607, 0.8393, 0.566]], "relaxed_in": "PBE", "starting_structure": "a measured one from the Crystallography Open Database", "before_relaxation": {"space_group": "R-3m", "cell": {"a": 5.773, "c": 21.339}, "sites": [["Ba", "3a", 0, 0, 0], ["Ba", "6c", 0, 0, 0.2051], ["V", "6c", 0, 0, 0.4073], ["O", "6c", 0, 0, 0.3282], ["O", "18h", 0.1616, 0.8384, 0.5655]]}}, "measured": ["Measured at an unlisted temperature: a = 5.773 Å and c = 21.339 Å (Solid State Sciences 10, 370, 2008; COD 9017819). The relaxed volume is 3.2% larger. In the measured cell, the relaxed fractional coordinates put every atom within 0.02 Å of its measured place."], "notes_on_the_results": {"notes": ["Relaxed Ba₃V₂O₈: space group R-3m, 13 atoms in the primitive cell, 16.30 Å³ per atom, 5.03 g/cm³", "Neighbours: Ba1 has 12 O (6 at 2.78 and 6 at 3.38 Å). Ba2 has 10 O (1 at 2.61, 3 at 2.85 and 6 at 2.99 Å). V has 4 O (1 at 1.71 and 3 at 1.73 Å) [VO₄ tetrahedron]. O1 has 1 V at 1.71 Å and 4 Ba (1 at 2.61 and 3 at 3.38 Å). O2 has 1 V at 1.73 Å and 4 Ba (1 at 2.78, 1 at 2.85 and 2 at 2.99 Å). The shortest Ba–V distance is 3.57 Å, Ba–Ba 3.77 Å and V–V 3.98 Å.", "Formation energy: −2.895 eV per atom, from bcc Ba (space group Im-3m), bcc V (space group Im-3m) and O₂ molecules.", "Magnetism: no moments survive from a start with parallel spins.", "Band gap (PBE): 3.70 eV, indirect, from the zone-boundary point k = (0, 0, 1.5) to the zone-boundary point k = (0.5, 0, 0.5). The least direct gap is 3.86 eV, at the zone-boundary point k = (0.5, 0, 0.5). Here k is in the reciprocal axes of the conventional cell."]}, "run_times": {"this_calculation": ["PBE single point, 2 runs (13 atoms): 6 s (50 k-points, spin-polarised) and 12 s (196 k-points) on 4 vCPUs (AMD EPYC).", "PBE relaxation (13 atoms, 50 k-points, 5 steps): 8 s on 4 vCPUs (AMD EPYC).", "PBE single point with band energies, 3 runs (13 atoms, 50 k-points): from 5 s (bands at 11 k-points) to 10 s (bands at 49 k-points) on 4 vCPUs (AMD EPYC), summing to 23 s.", "Together these used 3.3 vCPU-minutes."]}}